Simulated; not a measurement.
{"formula": "SrRuSbO6", "space_group": "P312", "property": "phonon spectrum", "method": {"name": "harmonic phonons by finite displacements in r²SCAN", "program": "The DFT code for the forces and phonopy 4.13 for the dynamical matrices, with our own scripts for the force constants, their interpolation and the sums", "known_error": "In our tests of r²SCAN on magnetic insulators, mostly with a U, the highest optical frequency at Γ, without any longitudinal shift, was typically 1% from the measured one and at worst 35% (17 crystals), and the entropy, which lacks the spins' part, up to 22% too low (4). Those tests had phonopy's usual interpolation, and not this one, which hasn't been tested against measurement. It's least sure for the softest sound waves, which it can make too stiff or too soft, and so for the displacements, above all in layers, chains or molecules."}, "notes": ["The force constants are from frozen waves at 6 distinct wavevectors, on a superlattice that is at least 10 Å across.", "Its magnetic state has less symmetry than its space group, as has any distortion that comes with it, which can split modes, and where it makes two kinds of one named point, the softer is listed.", "The LO–TO splitting is from Born charges and ε∞ found by perturbation theory with PBEsol+U, on the crystal as relaxed in PBEsol+U, with a U of 3.5 eV on Ru, so the longitudinal modes and the highest frequency are less sure than the rest.", "The optical frequencies at Γ are without the shift of the longitudinal modes.", "The sums over the modes are given whether or not the crystal survives to each temperature, and leave out anharmonicity, thermal expansion and the spins' part.", "An instability between the calculated wavevectors could be missed, as could a weak one to a uniform strain.", "The Debye temperature is that of a Debye spectrum with the same mean frequency, and can lie far from the usual one, which rests on the sound waves.", "The values leave out spin–orbit coupling.", "The remaining notes are on the crystal's structure and ground state.", "The magnetic orders were compared without spin–orbit coupling, which is strong on Ru, and can change which is lowest.", "r²SCAN can choose the wrong magnetic order, or give one to a crystal that really has none."], "caution": "The crystal's structure or ground state is in some doubt; see the notes after the results.", "structure": {"cell": {"a": 5.244, "c": 5.373}, "sites": [["Sr", "1a", 0, 0, 0], ["Ru", "1d", "1/3", "2/3", 0.5], ["Sb", "1f", "2/3", "1/3", 0.5], ["O", "6l", 0.0053, 0.3781, 0.7024]], "relaxed_in": "r²SCAN", "starting_structure": "a calculated one from the Alexandria database"}, "values": {"has_imaginary_modes": false, "highest_frequency_cm-1": 687, "optical_frequencies_at_gamma_cm-1": [127, 128, 139, 146, 215, 217, 255, 288, 289, 306, 330, 332, 471, 473, 518, 519, 536, 537, 539, 597, 639, 647, 648, 674], "highest_longitudinal_frequency_at_gamma_cm-1": 678, "frequencies_at_zone_boundary_cm-1": {"L": [53, 74, 112, 119, 131, 144, 200, 208, 218, 244, 263, 271, 278, 332, 361, 469, 500, 503, 548, 554, 585, 593, 599, 636, 644, 661, 669], "M": [65, 83, 109, 114, 123, 142, 205, 212, 223, 248, 259, 277, 280, 329, 354, 465, 500, 505, 553, 557, 569, 573, 626, 646, 646, 666, 670], "A": [65, 65, 95, 110, 110, 150, 184, 199, 201, 261, 292, 292, 293, 334, 336, 474, 477, 514, 514, 541, 546, 547, 638, 641, 642, 672, 687]}, "dispersion_cm-1": {"(ζ, 0, 0)": {"ζ = 0": [0, 0, 0, 128, 136, 139, 146, 216, 218, 255, 289, 306, 317, 332, 336, 473, 507, 519, 535, 536, 539, 597, 639, 643, 648, 655, 674], "ζ = 1/4*": [44, 64, 109, 110, 135, 139, 148, 214, 224, 255, 286, 287, 295, 330, 346, 468, 503, 509, 542, 550, 551, 587, 635, 644, 647, 660, 672], "ζ = 1/2": [65, 83, 109, 114, 123, 142, 205, 212, 223, 248, 259, 277, 280, 329, 354, 465, 500, 505, 553, 557, 569, 573, 626, 646, 646, 666, 670]}, "(ζ, ζ, 0)": {"ζ = 0": [0, 0, 0, 127, 136, 139, 146, 215, 220, 255, 288, 306, 317, 331, 336, 471, 507, 518, 535, 537, 539, 597, 639, 644, 648, 655, 674], "ζ = 1/3*": [89, 90, 113, 114, 128, 139, 201, 203, 211, 250, 269, 282, 294, 307, 357, 474, 490, 502, 546, 561, 562, 591, 627, 640, 646, 663, 668], "ζ = 1/2": [65, 83, 109, 114, 123, 142, 205, 212, 223, 248, 259, 277, 280, 329, 354, 465, 500, 505, 553, 557, 569, 573, 626, 646, 646, 666, 670]}, "(0, 0, ζ)": {"ζ = 0": [0, 0, 0, 127, 128, 144, 181, 215, 217, 261, 288, 289, 306, 330, 332, 471, 473, 518, 519, 536, 537, 539, 639, 647, 648, 674, 678], "ζ = 1/4*": [42, 43, 65, 121, 121, 147, 184, 207, 209, 259, 289, 293, 300, 331, 335, 472, 475, 515, 517, 540, 540, 543, 639, 644, 645, 673, 683], "ζ = 1/2": [65, 65, 95, 110, 110, 150, 184, 199, 201, 261, 292, 292, 293, 334, 336, 474, 477, 514, 514, 541, 546, 547, 638, 641, 642, 672, 687]}}, "density_of_states": {"bin_width_cm-1": 40, "percent_of_modes": [0, 5, 9, 9, 3, 8, 8, 7, 6, 1, 0, 4, 7, 8, 6, 5, 13, 0]}, "mean_frequency_cm-1": 369, "mean_frequency_by_element_cm-1": {"Sr": 125, "Ru": 267, "Sb": 226, "O": 451}, "debye_temperature_of_the_mean_frequency_K": 708, "widest_gap_cm-1": 99, "branch_groups": [{"branches": 15, "range_cm-1": [0, 365], "kinetic_energy_percent": {"O": 46, "Sr": 20, "Sb": 18, "Ru": 16}}, {"branches": 12, "range_cm-1": [464, 687], "kinetic_energy_percent": {"O": 92}}], "zero_point_energy_meV_per_atom": 68.7, "vibrational_free_energy_meV_per_atom": {"50 K": 68, "100 K": 67, "200 K": 57, "298 K": 41, "600 K": -45, "1000 K": -214}, "vibrational_entropy_J_per_K_mol_atoms": {"50 K": 1.5, "100 K": 5.2, "200 K": 12.8, "298 K": 19.5, "600 K": 34.2, "1000 K": 46.3}, "isochoric_heat_capacity_J_per_K_mol_atoms": {"50 K": 3.2, "100 K": 7.7, "200 K": 14.6, "298 K": 18.7, "600 K": 23.0, "1000 K": 24.2}, "isochoric_specific_heat_at_298_K_J_per_g_K": 0.414, "mean_on_site_force_constant_N_per_m": {"Sr": 94, "Ru": 599, "Sb": 548, "O": 221}, "rms_displacement_along_one_axis_at_298_K_Å": {"Sr": 0.088, "Ru": 0.067, "Sb": 0.067, "O": 0.089}, "rms_displacement_along_one_axis_at_0_K_Å": {"Sr": 0.042, "Ru": 0.032, "Sb": 0.031, "O": 0.056}, "rms_displacement_by_axis_at_298_K_Å": {"Sr": {"c": 0.076, "perpendicular to c": 0.093}, "Ru": {"c": 0.08, "perpendicular to c": 0.06}, "Sb": {"c": 0.078, "perpendicular to c": 0.061}, "O": {"c": 0.094, "perpendicular to c": 0.086}}}, "ground_state": {"method": "r²SCAN", "program": "dft", "energy_above_hull_meV_per_atom": 22, "magnetic_order": "antiferromagnetic"}, "notes_on_the_results": {"notes": ["For the interpolation, each force constant, apart from the dipoles' part, which is summed by Ewald's method, is shared among its pair's periodic images, with weights that fall as the seventh power of their distance, and the shares are then adjusted to meet Born and Huang's conditions of rotational invariance and zero stress. That leaves the modes at the superlattice's own wavevectors as they were calculated.", "The zone's boundary is listed only where a wave doubles the cell. The softest mode there has 43% of its kinetic energy on Sr, 23% on Sb, 18% on O and 16% on Ru, and moves the atoms mostly perpendicular to c. Sr moves furthest.", "The forces are those of its calculated antiferromagnetic order at 0 K.", "The dispersion's lines are in the reciprocal axes of the conventional cell, and run from Γ up to the wave that doubles the primitive cell. A point with * is interpolated, which is least sure for the lowest branches, and can make a real mode imaginary, or an imaginary one real. At ζ = 0 the longitudinal modes have their shift for that direction. The moments make some equivalent directions unlike. Each line is only one of those, and its indices don't say which.", "The remaining notes are on the crystal's structure and ground state.", "A non-collinear magnetic order, of which none was calculated, is likely to be lower.", "Without a U, the gap in r²SCAN of a compound with moments on an open d shell can be several times too narrow."]}, "run_times": {"this_property": ["r²SCAN single point, 128 runs (spin-polarised): from 11 s (18 atoms, 96 k-points) to 42 s (36 atoms, 48 k-points) on 16 vCPUs (AMD EPYC), summing to 56 min.", "PBEsol+U single point (18 atoms, 36 k-points, spin-polarised): 16 s on 4 vCPUs (AMD EPYC).", "PBEsol+U single point (18 atoms, 144 k-points, spin-polarised): 23 s on 16 vCPUs (AMD EPYC).", "PBEsol+U relaxation (18 atoms, 36 k-points, spin-polarised, 5 steps): 15 s on 16 vCPUs (AMD EPYC).", "PBEsol+U single point with band energies, 2 runs (18 atoms, 144 k-points, spin-polarised): 28 s (bands at 58 k-points) and 33 s (bands at 109 k-points) on 16 vCPUs (AMD EPYC).", "PBEsol+U DFPT permittivity and Born charges with their ground state (18 atoms, 96 k-points, further k-points of its own for the field's response, spin-polarised): 50 s on 16 vCPUs (AMD EPYC).", "phonopy, phonon spectrum and thermal properties from given force constants (9 atoms): 2 s on 4 vCPUs (AMD EPYC).", "phonopy, phonon spectrum and thermal properties from given force constants (9 atoms): 23 s on 1 vCPU (Intel Xeon).", "phonopy, phonon density of states from given force constants (9 atoms): 9 s on 1 vCPU (Intel Xeon).", "phonopy, phonon dispersion from given force constants (9 atoms): 1 s on 1 vCPU (Intel Xeon).", "Together these used 16 vCPU-hours."]}}